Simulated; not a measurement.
{"formula": "MnIrSb", "space_group": "F-43m", "property": "plasma frequency and Fermi velocity", "method": {"name": "r²SCAN", "program": "The DFT code and BoltzTraP2 26.3.1", "known_error": "In our tests on 28 metals, its plasma frequencies missed the measured ones by 13% in the median and were mostly too high, most of all in the magnets Fe and FeSn, at 1.7 and 2.6 times the measured."}, "notes": ["BoltzTraP2 interpolated the bands from 120 irreducible k-points. The sums over the Fermi surface are at 300 K, without spin–orbit coupling. The plasma frequency is Drude's, unscreened. All electrons are taken to have one mean free path λ, which isn't calculated. Correlations that make electrons heavier are left out.", "These are the figures of the magnetic order that is given, and can change much with that order.", "The remaining notes are on the crystal's structure and ground state.", "r²SCAN can give a metal moments that are too large, or that the real one lacks, and can choose the wrong order.", "r²SCAN's large moments on Mn made several metals' volumes over 5% too large in our tests."], "caution": "The crystal's structure or ground state is in some doubt; see the notes after the results.", "structure": {"cell": {"a": 6.114}, "sites": [["Mn", "4a", 0, 0, 0], ["Ir", "4c", 0.25, 0.25, 0.25], ["Sb", "4b", 0.5, 0.5, 0.5]], "relaxed_in": "r²SCAN", "starting_structure": "a calculated one from the Materials Project"}, "values": {"plasma_frequency_eV": 4.93, "rms_fermi_velocity_1e5_m_per_s": 5.84, "resistivity_times_mean_free_path_1e-16_ohm_m2": 12.7, "spin_polarisation_of_current_percent": 50}, "ground_state": {"method": "r²SCAN", "program": "dft", "energy_above_hull_meV_per_atom": 38, "magnetic_order": "ferromagnetic", "kind_of_order_is_decided_in_this_method": false}, "notes_on_the_results": {"notes": ["The mean plasma frequency is 4.27 eV for the majority spin and 2.46 eV for the minority spin, which add in squares. In these sums the two spins have 0.31 and 0.21 states per eV and atom, with root-mean-square velocities of 6.60 and 4.54 × 10⁵ m/s. With one relaxation time, the current's spin polarisation is 50%, in favour of the majority spin.", "The remaining notes are on the crystal's structure and ground state.", "The magnetic order is undecided, since the lowest states are too close to rank with confidence.", "A non-collinear magnetic order, of which none was calculated, is likely to be lower."]}, "run_times": {"this_property": ["r²SCAN single point with band energies, 3 runs (3 atoms, 16×16×16 k-mesh, spin-polarised): from 12 s (bands at 56 k-points) to 31 s (bands at 320 k-points) on 4 vCPUs (AMD EPYC), summing to 59 s.", "BoltzTraP2, band interpolation and Boltzmann transport, 2 runs (3 atoms, 6 bands): 11 s (56 irreducible k-points) and 12 s (120 irreducible k-points) on 4 vCPUs (Intel Xeon).", "Together these used 5.5 vCPU-minutes."]}}